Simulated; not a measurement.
{"subject": "A step of wet etching: the Al–O bond of Al(OH)₂(H₂O)–OAl(OH)₂(H₂O), attacked in water by water, with 3 further water molecules", "context": "The cluster is a free molecule that stands for one site of Al₂O₃, with no lattice to hold it. A metal starts with at most four neighbours here, fewer than it has in many solids, and so may react far more easily than its film. Its levels include its uptake of water, which is taken to be fast, so they aren't like for like with a nonmetal's. It can take up only the case's own few waters, which it shares with any second metal, so it may still have too few. The etchant is met in rinses and every aqueous bath. Clusters and etchants are crossed systematically, so this needn't be a workable etch, and one step's rate isn't a film's etch rate.", "cluster_smiles": "[OH][Al]([OH])(<-[OH2])[O:2][Al:1]([OH])([OH])<-[OH2]", "etchant_smiles": "[OH2:3]", "numbered_atoms": "1 is the centre, 2 leaves it, and 3 or an atom like it attacks. Protons on N, O, S and halogens are free to move, so the names are of the starting forms.", "total_charge": 0, "method": {"search": "A learned potential (OrbMol-v2), with a correction for the solvent that we fitted to DFT, searched at random for the complexes, intermediates and saddles, with protons passing directly or by way of the other molecules. It kept only paths on which the named etchant breaks the named bond, though a water may bind the centre too, and which leave the cluster's other bonds whole. So an attack by another of the molecules, on another bond or on a capping group may be faster. It also left out structures with a further bridge to a metal, which can be much lower. Most of that search ran on a quicker network that we taught to copy the potential, which then refined the lowest. A second search tried more of the waters on each metal, and other ways of sharing them and their protons, at the minima and saddles of the likelier paths, and a third did so again at those that then seemed to decide the barrier. DFT converged those that seemed clearly lower, and ωB97M-V chose among them. B3LYP-D4 binds each of a metal's ligands about 10 kJ/mol more weakly than ωB97M-V. That, and its liking for H₃O⁺, were then allowed for in choosing those forms, the paths and the side wells. All structures are closed shells, so no path by way of radicals, or of the solid's own electrons and holes, was searched.", "structures_and_vibrations": "B3LYP-D4 in PySCF, in a C-PCM continuum of water with SMD's radii (but at least 2 Å for metals), then converged the lowest candidates, followed each saddle downhill to both its ends by relaxations in short steps, and gave the vibrations, by differences of its forces. Its basis is def2-SVP on H to F, and def2-TZVP on heavier atoms without the main groups' f functions, with diffuse functions on N, chalcogens and halogens. Every structure, vibration and energy here is from DFT or beyond. ", "energies": "Final energies are single points by PySCF, in the def2-TZVPD basis with density fitting, in SMD's continuum of water at 25 °C, with SMD18's radii for Br and I and at least 2 Å for each metal. Elements past Kr have def2's scalar-relativistic core potentials, and there is no other relativity, no spin–orbit coupling and no counterpoise correction. The second continuum is C-PCM, with 1.2 times the van der Waals radii (1.32 Å for H, and at least 2.4 Å for metals) and no surface tensions. The values in a vacuum are on the same structures. There most ions with two or more negative charges don't bind their last electrons, which only the basis holds in. CCSD(T) is a composite estimate of its basis limit in a vacuum, with ωB97M-V's solvation energy added: Hartree–Fock in quadruple zeta, MP2's correlation extrapolated from triple and quadruple zeta (both by PySCF), and Psi4's DLPNO-CCSD(T) less its local MP2 in triple zeta, with its normal cut-offs, but for a tight one on pairs and looser ones on triples. The bases are jun-cc-pV(n+d)Z for H, B to F and Al to Cl, cc-pwCVnZ for the d block, and aug-cc-pwCVnZ less its highest diffuse shell for the heavier p block, with core potentials from Cu on. The d block's outer cores and the heavier p block's d shells are correlated, and other cores are frozen. On 14 small reactions of ours, the local approximation was 0.014 eV (0.6% of their mean size) from canonical CCSD(T) on average, and at most 0.04 eV (3%), and bound every complex a little too weakly. ωB97M-V was repeated in def2-QZVPPD, as a check of the basis. Psi4 repeated ωB97M-V as a second code, with PCMSolver's IEF-PCM on the same spheres, in the median of five tilings. It began from PySCF's orbitals in a small basis, and took from PySCF SMD's surface tensions and any core potentials' integrals.", "charges_and_bond_orders": "Charges, Wiberg's bond orders (both in intrinsic atomic orbitals) and frontier levels are ωB97M-V's in SMD. Atoms are numbered by their lines in that point's own structure, and angles are in degrees.", "free_energies": "A free energy adds to each method's energy the zero-point and thermal terms of a rigid rotor and harmonic oscillator, with Grimme's free-rotor entropy for soft modes, at 1 mol/L. Each state is the lowest arrangement that was found for it, with no symmetry number or entropy of conformers, so values are for one bond. Changes of conformer and of hydrogen bonds, the moves of protons away from an intermediate's centre or within the reactants' and products' complexes, and a metal's uptake of water are all taken to be fast.", "barriers_and_rates": "The barrier is the largest rise in free energy along the path, from the separate reactants, their complex, or any intermediate that is reached before that rise's top. B3LYP-D4, with estimated thermal terms, judges which minima off the path are so reached. But where such a minimum seemed deep enough to raise the barrier, and its way in lay within about 30 kJ/mol of that top, ωB97M-V at 25 °C settles it for all methods. Every method's barrier is along the path that is lowest by ωB97M-V, which needn't be its own lowest. Rates are Eyring's, with no tunnelling or recrossing. The continuum is that of pure water at 25 °C at every temperature, which is a rough stand-in for a hot or concentrated bath, and its own entropy is counted in the energy. Bringing molecules together costs a gas's entropy here, so a barrier from the separate reactants probably grows too fast with temperature, by roughly 15 kJ/mol in 100 K, and these rates give no reliable activation energy."}, "known_errors": "These calculations missed their check against measurements, in every method. On 31 measured rates of molecules in water, ωB97M-V's barriers are 13 kJ/mol (17%) off on average, which is over a hundredfold in rate. It orders 49 of 53 clearly different pairs of molecules' rates rightly, but its differences are about as far off as the measured ones are large. Against 19 etch rates of Si, Ge and their compounds, each taken as one site's barrier, it's 27 kJ/mol (30%) off, and orders only 16 of 21 clear pairs rightly, so it doesn't predict selectivities. Its 22 activation energies are 30 kJ/mol (51%) too low on average. No molecule tested an oxidation, fluoride's attack on Si, or any bond of Si or Ge but Si–O, and nothing tested HfO₂, ZrO₂, a low-k film or any III–V compound but AlN. For metals, ωB97M-V's barriers are 15 kJ/mol (29%) too low on average for eight exchanges on dissolved Al and Ga. Against nine etch rates of metals' oxides they are 44 (54%) too low, and order only 8 of 14 clear pairs rightly. In our own tests, three new searches in place of the one, with an earlier and less thorough way of following them up, moved 102 barriers by 4 kJ/mol (6%) on average, 13 of them by over 10, and by at most 26. Converging and vibrating the structures again in a triple-zeta basis on every atom moved 21 smaller cases' barriers by 1.2 kJ/mol (1.4%) on average, and by at most 4. The forces leave out the grid's response. Adding it, on a finer grid, moved 34 structures' free energies by 0.3 kJ/mol on average (0.4% of a typical barrier), and by at most 3.", "separate_reactants": {"about": "The zero of every level is the cluster alone at 1 mol/L, and the etchant together with its waters at 13.8 mol/L, which is pure water's 55.3 shared among such clusters, each in the continuum. The cluster's form has OH(Al) and OH(Al)(Al) in place of the named form's O(Al)(Al) and OH₂(Al), since none was found that is clearly lower by ωB97M-V. Its metal has taken up no more water there, so the other levels include any that it then binds.", "cluster": {"centre": "Al6", "centre's_charge": 1.58, "centre's_neighbours": [{"atoms": "Al6–O5", "group": "OH(Al), which leaves", "length_ang": 1.843, "bond_order": 0.41, "charge": -0.9, "hydrogen_bonds_accepted": 0}, {"atoms": "Al6–O7", "group": "OH", "length_ang": 1.738, "bond_order": 0.66, "charge": -0.99, "hydrogen_bonds_accepted": 0, "angle_from_the_leaving_atom": 109}, {"atoms": "Al6–O8", "group": "OH", "length_ang": 1.74, "bond_order": 0.66, "charge": -0.99, "hydrogen_bonds_accepted": 0, "angle_from_the_leaving_atom": 112}, {"atoms": "Al6–O9", "group": "OH", "length_ang": 1.78, "bond_order": 0.53, "charge": -0.9, "hydrogen_bonds_accepted": 1, "angle_from_the_leaving_atom": 97}], "highest_filled_eV": -10.886, "lowest_empty_eV": 0.419}, "etchant_with_its_waters": {"molecules": "4 H₂O", "highest_filled_eV": -11.552}}, "mechanism": "hydrolysis, in which the metal's uptake of water isn't counted as a step of its own", "lowest_path_found": [{"point": "the reactants' complex", "molecules": "Al₂H₁₀O₈ + 3 H₂O", "free_energy_at_25_C_kJ_per_mol": {"ωB97M-V": -12.4, "PBE0-D3(BJ)": -11.5, "r²SCAN-D4": -20.5, "LC-ωPBE-D3(BJ)": -8.6, "CCSD(T)": -7.3, "ωB97M-V in C-PCM": -19.7}, "energy_without_thermal_terms_by_ωB97M-V_kJ_per_mol": -86.2, "centre": "Al6", "centre's_charge": 1.51, "centre's_neighbours": [{"atoms": "Al6–O5", "group": "OH(Al), which leaves", "length_ang": 1.843, "bond_order": 0.44, "charge": -0.91, "hydrogen_bonds_accepted": 0}, {"atoms": "Al6–O7", "group": "OH", "length_ang": 1.777, "bond_order": 0.57, "charge": -0.95, "hydrogen_bonds_accepted": 1, "angle_from_the_leaving_atom": 112}, {"atoms": "Al6–O8", "group": "OH", "length_ang": 1.765, "bond_order": 0.64, "charge": -0.99, "hydrogen_bonds_accepted": 0, "angle_from_the_leaving_atom": 120}, {"atoms": "Al6–O9", "group": "OH₂", "length_ang": 1.969, "bond_order": 0.34, "charge": -0.73, "hydrogen_bonds_accepted": 0, "angle_from_the_leaving_atom": 90}, {"atoms": "Al6–O10", "group": "OH₂", "length_ang": 1.98, "bond_order": 0.34, "charge": -0.71, "hydrogen_bonds_accepted": 0, "angle_from_the_leaving_atom": 91}]}, {"point": "saddle 1", "what": "Between the two ends of its descents, Al6–O5 breaks.", "unstable_mode_per_cm": "112i", "that_mode_mostly_changes": ["O5–Al6"], "free_energy_at_25_C_kJ_per_mol": {"ωB97M-V": 24.2, "PBE0-D3(BJ)": 19.4, "r²SCAN-D4": 12.1, "LC-ωPBE-D3(BJ)": 26.3, "CCSD(T)": 31.1, "ωB97M-V in C-PCM": 11.2}, "energy_without_thermal_terms_by_ωB97M-V_kJ_per_mol": -40.0, "centre": "Al6", "centre's_charge": 1.55, "centre's_neighbours": [{"atoms": "Al6–O5", "group": "OH(Al), which leaves", "length_ang": 2.747, "bond_order": 0.12, "charge": -0.95, "hydrogen_bonds_accepted": 0}, {"atoms": "Al6–O7", "group": "OH", "length_ang": 1.765, "bond_order": 0.58, "charge": -0.93, "hydrogen_bonds_accepted": 1, "angle_from_the_leaving_atom": 177}, {"atoms": "Al6–O8", "group": "OH", "length_ang": 1.737, "bond_order": 0.67, "charge": -0.98, "hydrogen_bonds_accepted": 0, "angle_from_the_leaving_atom": 75}, {"atoms": "Al6–O9", "group": "OH₂", "length_ang": 1.826, "bond_order": 0.45, "charge": -0.76, "hydrogen_bonds_accepted": 0, "angle_from_the_leaving_atom": 78}, {"atoms": "Al6–O11", "group": "OH₂", "length_ang": 1.829, "bond_order": 0.44, "charge": -0.77, "hydrogen_bonds_accepted": 0, "angle_from_the_leaving_atom": 78}]}, {"point": "the products' complex", "molecules": "2 AlH₅O₄ + 3 H₂O", "free_energy_at_25_C_kJ_per_mol": {"ωB97M-V": 3.7, "PBE0-D3(BJ)": -6.8, "r²SCAN-D4": -10.6, "LC-ωPBE-D3(BJ)": 3.7, "CCSD(T)": 9.8, "ωB97M-V in C-PCM": -6.1}, "energy_without_thermal_terms_by_ωB97M-V_kJ_per_mol": -59.4, "centre": "Al6", "centre's_charge": 1.56, "centre's_neighbours": [{"atoms": "Al6–O5", "group": "OH(Al), which leaves", "length_ang": 3.799, "bond_order": 0, "charge": -0.92, "hydrogen_bonds_accepted": 1}, {"atoms": "Al6–O7", "group": "OH", "length_ang": 1.745, "bond_order": 0.66, "charge": -0.99, "hydrogen_bonds_accepted": 0}, {"atoms": "Al6–O8", "group": "OH", "length_ang": 1.761, "bond_order": 0.58, "charge": -0.94, "hydrogen_bonds_accepted": 1}, {"atoms": "Al6–O9", "group": "OH₂", "length_ang": 1.827, "bond_order": 0.44, "charge": -0.77, "hydrogen_bonds_accepted": 0}, {"atoms": "Al6–O13", "group": "OH", "length_ang": 1.759, "bond_order": 0.58, "charge": -0.94, "hydrogen_bonds_accepted": 1}]}], "barrier": {"at_25_C_kJ_per_mol": {"ωB97M-V": 36.7, "PBE0-D3(BJ)": 30.9, "r²SCAN-D4": 32.6, "LC-ωPBE-D3(BJ)": 34.9, "CCSD(T)": 38.4, "ωB97M-V in C-PCM": 30.9}, "range_over_the_methods_kJ_per_mol": 7.5, "that_range_as_percent_of_ωB97M-V's_barrier": 20, "by_ωB97M-V_it_runs": "from the reactants' complex to saddle 1", "its_parts_by_ωB97M-V_kJ_per_mol": {"energy_in_a_vacuum": 49.7, "the_continuum": -3.4, "zero_point_energy": -9.2, "thermal_enthalpy": -0.9, "minus_T_times_entropy": 0.5}, "the_same_rise_by_the_structures'_B3LYP-D4_kJ_per_mol": 32.1, "the_same_rise_in_repeats_kJ_per_mol": {"ωB97M-V/def2-QZVPPD": 36.7, "ωB97M-V by Psi4": 36.9}}, "rates": [{"celsius": 25, "barrier_by_ωB97M-V_kJ_per_mol": 36.7, "log10_of_the_rate_per_second_in_pure_water": {"ωB97M-V": 6.4, "PBE0-D3(BJ)": 7.4, "r²SCAN-D4": 7.1, "LC-ωPBE-D3(BJ)": 6.7, "CCSD(T)": 6.1, "ωB97M-V in C-PCM": 7.4}}, {"celsius": 80, "barrier_by_ωB97M-V_kJ_per_mol": 36.9, "log10_of_the_rate_per_second_in_pure_water": {"ωB97M-V": 7.4, "PBE0-D3(BJ)": 8.3, "r²SCAN-D4": 8.0, "LC-ωPBE-D3(BJ)": 7.4, "CCSD(T)": 6.7, "ωB97M-V in C-PCM": 8.3}}, {"celsius": 160, "barrier_by_ωB97M-V_kJ_per_mol": 51.1, "log10_of_the_rate_per_second_in_pure_water": {"ωB97M-V": 6.8, "PBE0-D3(BJ)": 7.4, "r²SCAN-D4": 8.3, "LC-ωPBE-D3(BJ)": 6.5, "CCSD(T)": 6.0, "ωB97M-V in C-PCM": 8.4}}], "net_reaction": {"about": "That bond's reaction with the neutral reagent, between separate molecules in the continuum with no explicit water, each at 1 mol/L but for water, which is pure. The form of [OH][Al]([OH])(<-[OH2])[O][Al]([OH])([OH])<-[OH2] that is used has OH(Al) and OH(Al)(Al) in place of the named form's O(Al)(Al) and OH₂(Al), since none was found that is clearly lower by ωB97M-V. Against eight measured equilibria, ωB97M-V's net reactions are 28 kJ/mol (109%) too favourable for the four in which HF replaces a borate's OH, and 6 (47%) off on average for the rest.", "smiles": "O + [OH][Al]([OH])(<-[OH2])[O][Al]([OH])([OH])<-[OH2] >> [OH][Al]([OH])([OH])<-[OH2] + [OH][Al]([OH])([OH])<-[OH2]", "free_energy_at_25_C_kJ_per_mol": {"ωB97M-V": 35.4, "PBE0-D3(BJ)": 43.2, "r²SCAN-D4": 42.8, "LC-ωPBE-D3(BJ)": 40.5, "CCSD(T)": 34.5, "ωB97M-V in C-PCM": 46.8}, "energy_without_thermal_terms_by_ωB97M-V_kJ_per_mol": 63.4}, "starts_in_the_search": 12041, "series": ["M(OH)₂(H₂O)–OM(OH)₂(H₂O), in which what changes is the element M", "Al(OH)₂(H₂O)–OAl(OH)₂(H₂O) with each etchant"], "structures_ang": {"the separate cluster": ["O 0.049 1.513 2.774", "Al 0.644 0.962 1.247", "O 1.900 2.035 0.735", "O 1.195 -0.788 1.272", "O -0.693 0.722 0.037", "Al -0.977 -0.508 -1.306", "O -2.682 -0.808 -1.462", "O -0.432 0.077 -2.851", "O -0.001 -1.826 -0.615", "H -0.659 1.019 3.208", "H 2.317 1.891 -0.125", "H 0.782 -1.362 0.474", "H 2.133 -1.009 1.392", "H -3.151 -1.209 -0.719", "H 0.498 0.324 -2.942", "H -1.387 1.401 0.088", "H 0.463 -2.435 -1.207"], "the reactants' complex": ["O -0.113 -2.636 -2.253", "Al -0.076 -0.927 -1.893", "O 1.578 -0.343 -1.981", "O -1.239 0.038 -2.814", "O -0.605 -0.641 -0.180", "Al -1.368 0.786 0.702", "O -0.400 2.269 0.554", "O -2.899 0.579 1.555", "O -2.427 1.229 -0.899", "O -0.349 0.363 2.347", "O 0.941 -2.307 1.257", "O 2.248 0.013 1.976", "O 2.150 1.582 -0.156", "H -0.975 -3.064 -2.336", "H 2.057 -0.399 -2.818", "H -0.931 0.542 -3.579", "H -3.354 0.947 -0.848", "H -0.704 2.884 -0.127", "H -2.875 0.419 2.506", "H -0.104 -1.268 0.415", "H -2.043 0.842 -1.761", "H 0.648 0.272 2.287", "H -0.659 -0.401 2.857", "H 1.594 -1.629 1.543", "H 1.415 -2.869 0.626", "H 2.352 0.619 1.183", "H 2.902 0.290 2.635", "H 1.999 0.914 -0.874", "H 1.237 1.895 0.075"], "saddle 1": ["O -0.318 -2.733 0.884", "Al 0.918 -2.090 1.988", "O 1.496 -3.364 3.034", "O 2.209 -1.206 1.135", "O -0.016 -0.763 2.686", "Al -0.811 0.995 0.731", "O -1.245 2.161 -0.521", "O -1.510 1.611 2.197", "O 1.000 0.955 0.503", "O -1.754 -0.794 -2.492", "O -1.465 -0.592 0.100", "O 1.982 1.796 -1.770", "O -0.475 1.575 -2.956", "H -0.058 -3.335 0.174", "H 2.303 -3.206 3.542", "H 0.444 -0.205 3.326", "H 2.744 -1.644 0.459", "H -2.081 2.634 -0.416", "H -1.428 1.022 2.959", "H 1.540 0.105 0.725", "H 1.380 1.336 -0.355", "H -1.330 0.037 -2.821", "H -2.676 -0.750 -2.791", "H -1.043 -1.490 0.385", "H -1.629 -0.653 -0.897", "H 1.180 1.779 -2.349", "H 2.268 2.723 -1.756", "H -0.841 1.894 -2.075", "H -0.784 2.202 -3.627"], "the products' complex": ["O -2.182 -1.202 1.844", "Al -1.323 -1.991 0.532", "O -1.912 -3.548 0.027", "O -1.476 -0.764 -0.816", "O 0.430 -2.081 0.757", "Al 2.103 1.202 -0.164", "O 3.502 1.901 0.609", "O 0.958 2.366 -0.825", "O 1.270 0.291 1.182", "O 0.277 -0.928 -2.688", "O -0.937 1.169 2.275", "O -1.576 1.805 -0.358", "O 2.413 0.032 -1.440", "H -2.475 -1.737 2.593", "H -2.868 -3.679 -0.038", "H -0.814 -0.830 -1.592", "H -1.583 0.222 -0.618", "H 4.095 2.447 0.076", "H 1.146 3.303 -0.679", "H 1.012 -0.691 1.017", "H 0.465 0.699 1.648", "H 0.095 -0.352 -3.446", "H 1.106 -0.558 -2.260", "H -1.297 1.624 1.486", "H -1.421 0.301 2.260", "H -2.180 2.343 -0.892", "H -0.641 2.091 -0.595", "H 0.778 -2.746 1.367", "H 3.037 -0.685 -1.262"]}, "run_times": ["search by a learned potential (OrbMol-v2) plus a model of solvation (29 atoms): 964 s on 32 vCPUs (AMD EPYC).", "convergence of saddles, with the descents to their ends, by B3LYP-D4 in C-PCM water, in PySCF (29 atoms): 657 s on 8 vCPUs (AMD EPYC).", "relaxation of the lowest candidates by B3LYP-D4 in C-PCM water, in PySCF, 4 runs (17 to 29 atoms): 181 to 457 s each on 8 vCPUs (AMD EPYC, Intel Xeon).", "search by a learned potential (OrbMol-v2) plus a model of solvation, 7 runs (12 to 29 atoms): 77 to 1,051 s each on 16 vCPUs (AMD EPYC, Intel Xeon).", "vibrations by B3LYP-D4 in C-PCM water, in PySCF, 3 runs (29 atoms): 658 to 848 s each on 32 vCPUs (AMD EPYC).", "def2-TZVPD single points in PySCF, in four functionals in SMD water, and in ωB97M-V also in C-PCM and a vacuum, 3 runs (29 atoms): 505 to 861 s each on 8 vCPUs (AMD EPYC).", "vibrations by B3LYP-D4 in C-PCM water, in PySCF, 2 runs (17 atoms): 223 to 370 s each on 16 vCPUs (AMD EPYC).", "def2-TZVPD single points in PySCF, in four functionals in SMD water, and in ωB97M-V also in C-PCM and a vacuum, 5 runs (3 to 17 atoms): 18 to 396 s each on 4 vCPUs (AMD EPYC).", "relaxation of the lowest candidates by B3LYP-D4 in C-PCM water, in PySCF, 3 runs (3 to 12 atoms): 17 to 145 s each on 4 vCPUs (AMD EPYC).", "vibrations by B3LYP-D4 in C-PCM water, in PySCF, 3 runs (3 to 12 atoms): 7 to 235 s each on 4 vCPUs (AMD EPYC, Intel Xeon).", "search by a learned potential (OrbMol-v2) plus a model of solvation, 2 runs (3 to 10 atoms): 10 to 229 s each on 4 vCPUs (AMD EPYC).", "ωB97M-V/def2-QZVPPD single point in SMD water, in PySCF, 3 runs (29 atoms): 276 to 484 s each on 16 vCPUs (AMD EPYC).", "ωB97M-V/def2-QZVPPD single point in SMD water, in PySCF (17 atoms): 152 s on 8 vCPUs (AMD EPYC).", "ωB97M-V/def2-QZVPPD single point in SMD water, in PySCF (12 atoms): 51 s on 4 vCPUs (Intel Xeon)."]}